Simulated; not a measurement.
{"title": "Diffusion of Ti through β-W, by vacancies", "series": ["Guests in β-W, on the host's site", "Ti in elemental metals, on the host's site"], "method": "Plane-wave PAW DFT in our DFT code, in a neutral periodic cell of the ideal crystal, of fixed size, at 0 K, with no zero-point energy or spin–orbit coupling. The learned potential PET-OMat-S 1.0 proposed starting structures, and gives none of the values. r²SCAN relaxed them with quicker settings: a 2×2×2 k-mesh, a smearing of 0.2 eV, coarser grids, larger cores for a host's late metals, and plane waves that fade out around 390 eV. r²SCAN's energies are single points at those structures, on a 5×5×5 mesh (interpolated from a coarser one) with that cutoff at 390 eV and a search for lower electronic and magnetic states, and are extrapolated from a smearing of 0.1 eV to none. PBEsol, RPBE and optB86b-vdW gave single points on the coarse mesh, with spin only where r²SCAN has moments and with those structures stretched to each one's own lattice, and take r²SCAN's correction for the mesh.", "search": "The potential found 16 forms and tried 51 paths between them. r²SCAN then made 23 relaxations, screened the saddles that could matter by single points, and made 9 climbing-image elastic bands, from bent starts. No saddle's vibrations were calculated. The search allows one vacancy, within 5.1 Å of the guest, and at most one host atom on a wrong site, so it leaves out clusters of vacancies. This is diffusion through the perfect lattice, while in a real film grain boundaries are often much faster.", "definitions": "The migration barrier is the highest saddle of the lowest path found on which the guest can travel without end, over the defect's lowest form. The pair has to travel as a whole, so the vacancy must also get round the guest, or leave it and come back. A binding energy is positive where the two attract. The activation energies are the highest saddle over the lone guest on its site, with and without the cost of making the vacancy, and hold at low temperature while few guests are paired. But where a vacancy costs less than the binding energy, most guests on these sites are paired in equilibrium, so the one with equilibrium vacancies counts from the pair, and equals the migration barrier. Clusters aren't allowed for. A guest that prefers another sort of site has to pay that difference too. A removed host atom joins the host. A relaxation volume is by how much the defect would swell a free crystal, and directions are on the conventional cell's three axes.", "known_errors": "Against measurements, the main method's activation energies were 7% off on average (0.23 eV, and at worst 32% too low, for Pt in Pt) for self-diffusion in 9 metals, and 6% off on average (0.22 eV, and at worst 17% too high, for Al in Zr) for 14 solutes in Ni, W, Ti and Zr. Differences between guests in one host were off by 0.28 eV, which is 74% of their mean size, and 10 of the 11 over 0.3 eV had the right sign. That misses our mark for the differences. The barrier wasn't checked apart from the other terms. In tests, a final mesh 1.6 times as dense moved 9 barriers by 0.01 eV on average (0.4% of their size, and 0.03 eV at most), and 21 vacancies' formation energies by 0.03 eV on average (1.4% of their size, and 0.13 eV at most). Cells of twice the size moved 14 barriers by 0.09 eV on average (3.0% of their size, and 0.39 eV at most), and 12 vacancies' formation energies by 0.07 eV on average (2.3% of their size, and 0.29 eV at most). VASP in our DFT code's place moved 7 barriers by 0.01 eV on average (0.3% of their size, and 0.02 eV at most), and 4 vacancies' formation energies by 0.01 eV on average (0.3% of their size, and 0.02 eV at most). The search can miss a lower path or form. Of 53 routes that a test searched again, twice as hard and with other potentials, 4 ended with a saddle or a resting form over 0.1 eV lower, and 2 with one that much higher, by up to 23% of the barrier. Binding energies are less sure in proportion. The denser mesh moved 7 of them by 0.03 eV on average (9% of their size, and 0.06 eV at most), and the larger cells moved 10 by 0.04 eV (10%, and 0.14 eV at most).", "host": {"name": "β-W", "structure": "A15 (the β phase)", "space_group": "Pm-3n (223)", "r²SCAN lattice constants, Å": [5.054, 5.054, 5.054], "r²SCAN bulk modulus, GPa": 314, "supercell": "128 sites, at least 14.29 Å from their images"}, "values": {"migration barrier, eV": {"r²SCAN": 3.05, "PBEsol": 2.81, "RPBE": 2.85, "optB86b-vdW": 2.75}, "vacancy's formation energy, eV": {"r²SCAN": 3.76, "PBEsol": 3.75, "RPBE": 3.47, "optB86b-vdW": 3.61}, "activation energy with equilibrium vacancies, eV": {"r²SCAN": 6.85, "PBEsol": 6.63, "RPBE": 6.35, "optB86b-vdW": 6.44}, "binding energy of the lowest pair, eV": {"r²SCAN": -0.03, "PBEsol": -0.06, "RPBE": -0.03, "optB86b-vdW": -0.08}, "activation energy at a fixed concentration of vacancies, eV": {"r²SCAN": 3.09, "PBEsol": 2.88, "RPBE": 2.88, "optB86b-vdW": 2.83}, "the path's highest hop that moves the guest": {"in which": "the guest moves 2.07 Å", "its top over the lowest pair, eV": {"r²SCAN": 0.84, "PBEsol": 0.73, "RPBE": 0.73, "optB86b-vdW": 0.72}}, "directions": "That barrier is for travel along [1 0 0] or any equivalent. A vacancy that goes further than 5.1 Å from the guest wasn't tried, and might open more directions at that barrier.", "migration barrier in all three dimensions (an upper bound), eV": {"r²SCAN": 3.34, "PBEsol": 3.1, "RPBE": 3.13, "optB86b-vdW": 3.04}, "agreement": "r²SCAN, PBEsol, RPBE and optB86b-vdW put the migration barrier from 2.75 to 3.05 eV, a spread of 10% of r²SCAN's value."}, "rates": {"about": "Each is log₁₀ of a rate in s⁻¹, as ν exp(−E/kT) with that functional's energy. ν is 3.1 THz, the frequency in a sine-shaped well of the limiting hop's r²SCAN height, length and mass. That leaves out the entropy and the number of equivalent hops, which can add two or more decades, and an error of 0.1 eV is 0.75 decades at 400 °C.", "one pair's passages over the highest saddle": {"100 °C": {"r²SCAN": -28.7, "PBEsol": -25.5, "RPBE": -26.0, "optB86b-vdW": -24.7}, "400 °C": {"r²SCAN": -10.4, "PBEsol": -8.6, "RPBE": -8.8, "optB86b-vdW": -8.1}, "800 °C": {"r²SCAN": -1.8, "PBEsol": -0.7, "RPBE": -0.9, "optB86b-vdW": -0.4}}, "one guest atom's, with equilibrium vacancies": {"100 °C": {"r²SCAN": -80.0, "PBEsol": -77.0, "RPBE": -73.2, "optB86b-vdW": -74.5}, "400 °C": {"r²SCAN": -38.8, "PBEsol": -37.1, "RPBE": -35.0, "optB86b-vdW": -35.7}, "800 °C": {"r²SCAN": -19.7, "PBEsol": -18.6, "RPBE": -17.3, "optB86b-vdW": -17.8}}}, "the lowest form, in r²SCAN": {"form": "The guest is on a site of W, 0.23 Å from its centre. Empty site: W (2.3 Å from the guest).", "guest's nearest atoms' distances, Å": {"W": [2.68, 2.75, 2.75, 2.92, 2.92, 3.02, 3.03, 3.03, 3.03, 3.16, 3.16, 3.17, 3.17]}, "guest's Bader charge, e": 1.36, "guest's Bader volume, Å³": 10.6, "guest's moment, μB": 0.0, "relaxation volume, Å³": -6.0, "atoms around the guest (x y z from it, Å)": "W 2.68 0.00 0.00; W -1.08 0.00 2.52; W -1.08 0.00 -2.53; W 1.48 -2.52 0.00; W 1.48 2.52 0.00; W -1.02 -2.54 1.28; W -1.02 2.55 1.28; W -1.02 -2.54 -1.28; W -1.02 2.55 -1.28; W 1.46 -1.26 2.51; W 1.46 1.26 2.51; W 1.46 -1.26 -2.51; W 1.46 1.26 -2.51"}, "the highest saddle, in r²SCAN": {"on a hop in which": "an atom of W moves 2.72 Å", "that atom's nearest atoms' distances, Å": {"W": [2.48, 2.62, 2.65, 2.69, 3.06, 3.2], "Ti": [2.77]}, "guest's nearest atoms' distances, Å": {"W": [2.51, 2.53, 2.76, 2.77, 2.81, 2.82, 3.01, 3.03, 3.03, 3.04, 3.1, 3.21, 3.25]}, "guest's Bader charge, e": 1.2, "guest's Bader volume, Å³": 9.7, "guest's moment, μB": 0.0, "relaxation volume, Å³": -6.3, "atoms around the guest (x y z from it, Å)": "W -2.50 0.04 0.15; W 2.53 0.02 0.09; W -1.27 0.03 -2.45; W 0.03 0.82 2.65; W 1.25 2.51 0.15; W 1.28 -2.51 0.08; W 1.26 -1.23 -2.44; W -1.25 -2.49 -1.17; W 1.26 1.30 -2.43; W -1.24 -2.42 1.35; W -1.26 2.57 -1.20; W 1.36 -1.28 2.61; W -1.35 2.64 1.31"}, "path": {"about": "Energies here are r²SCAN's with the quicker settings, over form A, which is the lowest with the final ones. These hops can be repeated without end, and each round advances the guest by 2.53 Å along [1 0 0] on average.", "forms": {"A": {"energy, eV": 0.0, "form": "The guest is on a site of W, 0.23 Å from its centre. Empty site: W (2.3 Å from the guest)."}, "B": {"energy, eV": 0.57, "form": "The guest is on a site of W, 0.08 Å from its centre. Empty site: W (2.7 Å from the guest)."}, "C": {"energy, eV": 0.32, "form": "The guest is on a site of W, 0.02 Å from its centre. Empty site: W (3.1 Å from the guest)."}, "D": {"energy, eV": 0.06, "form": "The guest is on a site of W, 0.03 Å from its centre. Empty site: W (4.7 Å from the guest)."}}, "hops": [{"from": "A", "to": "B", "in which": "an atom of W moves 2.77 Å", "top, eV": 2.86}, {"from": "B", "to": "C", "in which": "an atom of W moves 2.72 Å", "top, eV": 3.04}, {"from": "C", "to": "D", "in which": "an atom of W moves 2.22 Å", "top, eV": 2.17}, {"from": "D", "to": "B", "in which": "an atom of W moves 2.68 Å", "top, eV": 2.89}, {"from": "B", "to": "A", "in which": "an atom of W moves 2.77 Å", "top, eV": 2.86}, {"from": "A", "to": "A", "in which": "the guest moves 2.07 Å", "top, eV": 0.8}]}, "run_times": ["r²SCAN relaxation of the perfect supercell, in our DFT code (128 atoms): 149 s on 16 vCPUs (AMD EPYC).", "r²SCAN single points at the full cutoff, on the fine mesh with a search for lower electronic states, and on the coarse mesh, in our DFT code, 10 runs (127 to 128 atoms): 1,527 to 3,694 s each on 16 vCPUs (AMD EPYC, Intel Xeon).", "single points in PBEsol, RPBE, optB86b-vdW, in our DFT code, 4 runs (127 to 128 atoms): 244 to 3,465 s each on 8 vCPUs (AMD EPYC, AMD EPYC 9755, Intel Xeon).", "relaxations of a reference crystal or molecule in each functional, in our DFT code, 6 runs (1 to 8 atoms): 4 to 27 s each on 8 vCPUs (AMD EPYC, Intel Xeon).", "a search for forms and paths with the learned potential PET-OMat-S 1.0, which only proposes structures (127 atoms): 571 s on 8 vCPUs (AMD EPYC).", "a stretch of the search for the lowest path, which is many r²SCAN relaxations and elastic bands, in our DFT code, 6 runs (127 atoms): 2,060 to 4,139 s each on 16 vCPUs (AMD EPYC, Intel Xeon).", "a search for single sites' forms with the learned potential PET-OMat-S 1.0, which only proposes structures, 2 runs (127 to 128 atoms): 110 to 519 s each on 4 vCPUs (AMD EPYC).", "r²SCAN relaxations of one site, in our DFT code, 2 runs (127 to 128 atoms): 580 to 785 s each on 8 vCPUs (AMD EPYC, Intel Xeon)."]}